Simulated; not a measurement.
{"material": "TaTe₂ on β-Ga₂O₃(001)", "family": "contacts to zinc oxide and gallium oxide", "design": {"semiconductor": "beta-Ga2O3", "face": "(001)", "contact": "TaTe2"}, "name": "TaTe₂ on β-Ga₂O₃(001)", "semiconductor": "beta-Ga2O3", "semiconductor_face": "(001)", "contact": "TaTe2", "contact_structure": "relaxed from COD 2310358", "contact_space_group": "C2/m", "spin": "none, so any magnetic order is left out", "terminating_element": null, "segregated_element": null, "method": "Periodic cells of alternating semiconductor and contact, each with two interfaces and its own orientation of the contact, which takes the strain. The learned potential PET-MAD chose each cell's endings and arrangement. The DFT code then relaxed all but the semiconductor's middle in r²SCAN (PAW, 480 eV). A barrier joins r²SCAN's Fermi level to the bulk's HSE06 band edges through the electrostatic potential in that middle. It and the interface energy are means of the cell's two interfaces. The interface energy is against the bulk semiconductor and the strained contact, whose strain energy is the learned potential's, at the chemical potentials given, which are in the middle of any range that is left free, and against the pure element for any added atoms. That with no reservoir has each cell at the potentials that favour it least, of those that the two crystals allow. A relaxation has settled once its forces are under 0.12 eV/Å and the next step promises under 0.03 eV, or once they are under 0.35 eV/Å and two steps have gained under 0.03 eV.", "check_against_measurements": {"summary": "This method failed its comparison with measurements on such contacts. Against published electron barriers of 28 contacts on ZnO and β-Ga₂O₃, it was 0.57 eV off (root mean square), and 0.28 eV too low on average. The difference between two contacts was 0.75 eV off, which is worse than the 0.25 eV of predicting none, as it makes barriers vary with the metal far more than measured ones do. Compounds and interface energies are unchecked. That comparison came before the search was made to favour stoichiometric faces, and a rerun of most of its cases was still worse than predicting none. The calculated gaps of ZnO and β-Ga₂O₃ are only 2.50 and 4.19 eV, against a measured 3.35 (as quoted in Allen's thesis, University of Canterbury, 2008) and 4.88 (as quoted by Mock et al., Physical Review B 96, 245205, 2017), so hole barriers are probably too low. So these values are this method's, and aren't known to be a real contact's.", "properties": {}}, "notes": ["every interface is clean and at 0 K; the search lets the outer 3 to 4 Å of each crystal mix, which for a reactive metal can take up most or all of the contact, as that may be only 11 Å thick", "the search is short and can miss the lowest arrangement, and the barriers have no image lowering or band bending", "the k-mesh is shifted to leave out the zone's centre, so states at a band's very edge aren't sampled; a negative barrier means that the Fermi level lies in the band, and its size is rough", "in choosing the cells, any more or less O than a stoichiometric face has was priced at whichever end of the semiconductor's range of chemical potentials favours it least"], "caution": "Some of these results are doubtful; see the notes after them.", "electron_barrier_eV": 0.3, "hole_barrier_eV": 3.88, "hse06_band_gap_eV": 4.19, "interface_energy_J_per_m2": 1.06, "interface_energy_with_no_reservoir_J_per_m2": 1.25, "values_are": "means over the cells", "cells_without_a_result": 0, "barrier_standard_error_eV": 0.31, "barrier_standard_error_is": "from the difference between a cell's two interfaces", "chemical_potentials_against_the_elements_eV": {"Ga": -2.61, "O": -1.74, "Ta": -0.63, "Te": -0.32}, "cells": [{"contact_face": "(001)", "contact_strains_percent": [4.0, -4.5], "area_angstrom2": 55.9, "formula": "Ga48O72Ta15Te29", "electron_barrier_eV": 0.22, "hole_barrier_eV": 3.96, "interface_energy_J_per_m2": 1.1, "rough_electron_barriers_at_the_semiconductors_upper_and_lower_faces_from_the_field_in_its_middle_eV": [0.53, -0.09], "k_mesh": [4, 4, 1], "largest_force_eV_per_angstrom": 0.174, "relaxation_settled": true, "thickest_mixed_layer_angstrom": 0.4, "contact_atoms": 44, "contact_atoms_over_3.6_angstrom_from_the_semiconductors": 30, "structure_from_the_learned_potential": {"lattice_angstrom": [[4.557, 6.128, 0.0], [-4.557, 6.128, 0.0], [0.794, -1.877, 45.14]], "species": ["Te", "Te", "Te", "Te", "Te", "Ta", "Te", "Ta", "O", "Te", "O", "O", "Ga", "Ga", "Ga", "O", "O", "O", "Ga", "Ga", "Ga", "O", "O", "O", "O", "O", "O", "Ga", "Ga", "Ga", "O", "O", "O", "Ga", "Ga", "Ga", "O", "O", "O", "O", "O", "O", "Ga", "Ga", "Ga", "O", "O", "O", "Ga", "Ga", "Ga", "O", "O", "O", "O", "O", "O", "Ga", "Ga", "Ga", "O", "O", "O", "Ga", "Ga", "Ga", "O", "O", "O", "O", "O", "O", "Ga", "Ga", "Ga", "O", "O", "O", "Ga", "Ga", "Ga", "O", "O", "O", "O", "O", "O", "Ga", "Ga", "Ga", "O", "O", "O", "Ga", "Ga", "Ga", "O", "O", "O", "O", "O", "O", "Ga", "Ga", "Ga", "O", "O", "O", "Ga", "Ga", "Ga", "O", "O", "O", "O", "O", "O", "Ga", "Ga", "Ga", "O", "O", "O", "Ga", "Ga", "O", "Ga", "O", "O", "Ta", "Ta", "Te", "Te", "Ta", "Te", "Te", "Te", "Te", "Ta", "Ta", "Te", "Te", "Ta", "Ta", "Te", "Te", "Te", "Te", "Te", "Te", "Te", "Te", "Ta", "Ta", "Te", "Te", "Ta", "Ta", "Te", "Te", "Ta", "Ta", "Te", "Te"], "cartesian_positions_angstrom": [[0.822, 6.038, -16.62], [-1.268, 9.139, -16.425], [4.107, 5.8, -14.332], [-0.627, 6.427, -14.088], [2.243, 8.733, -13.879], [-0.414, 9.263, -13.649], [1.315, 3.552, -12.886], [1.822, 6.272, -12.407], [-0.23, 9.598, -11.873], [-2.614, 5.702, -11.488], [0.523, 6.424, -11.077], [3.068, 6.284, -10.961], [1.481, 3.356, -10.292], [-1.578, 3.525, -10.189], [-0.024, 9.404, -10.072], [-0.092, 2.381, -10.009], [1.566, 8.518, -9.871], [-1.59, 8.488, -9.782], [-0.043, 0.446, -9.622], [1.545, 6.627, -9.444], [-1.568, 6.643, -9.331], [1.502, 4.706, -8.952], [-0.046, 10.826, -8.881], [-1.47, 4.681, -8.699], [0.008, 6.791, -8.193], [3.046, 6.745, -8.193], [-3.098, 6.744, -8.137], [3.04, 4.822, -7.452], [0.001, 4.81, -7.406], [-3.032, 4.845, -7.373], [0.004, 2.91, -7.158], [1.517, 9.055, -7.148], [-1.524, 9.047, -7.131], [3.041, 8.067, -6.815], [-3.046, 8.073, -6.782], [0.001, 8.089, -6.775], [-1.51, 5.253, -6.255], [-0.012, 11.324, -6.29], [1.523, 5.199, -6.313], [3.037, 7.599, -5.06], [0.002, 7.589, -5.043], [-3.04, 7.594, -5.039], [-1.519, 4.751, -4.484], [0.0, 10.878, -4.484], [1.519, 4.751, -4.484], [-1.519, 9.885, -4.196], [0.0, 3.757, -4.196], [1.519, 9.885, -4.196], [-1.519, 7.976, -3.866], [0.0, 1.848, -3.866], [1.519, 7.976, -3.866], [-1.519, 6.085, -3.178], [0.0, 12.213, -3.178], [1.519, 6.085, -3.178], [3.038, 8.141, -2.462], [0.0, 8.141, -2.462], [-3.038, 8.141, -2.462], [3.038, 6.251, -1.775], [0.0, 6.251, -1.775], [-3.038, 6.251, -1.775], [3.038, 4.341, -1.445], [0.0, 4.341, -1.445], [-3.038, 4.341, -1.445], [-1.519, 3.348, -1.156], [0.0, 9.476, -1.156], [1.519, 3.348, -1.156], [-1.519, 6.604, -0.616], [0.0, 0.476, -0.616], [1.519, 6.604, -0.616], [-1.519, 2.88, 0.616], [0.0, 9.008, 0.616], [1.519, 2.88, 0.616], [-1.519, 6.136, 1.156], [0.0, 0.008, 1.156], [1.519, 6.136, 1.156], [3.038, 5.143, 1.445], [0.0, 5.143, 1.445], [-3.038, 5.143, 1.445], [-1.519, 9.361, 1.775], [0.0, 3.233, 1.775], [1.519, 9.361, 1.775], [-1.519, 7.471, 2.462], [0.0, 1.343, 2.462], [1.519, 7.471, 2.462], [-1.519, 3.399, 3.178], [0.0, 9.527, 3.178], [1.519, 3.399, 3.178], [3.038, 7.636, 3.866], [0.0, 7.636, 3.866], [-3.038, 7.636, 3.866], [3.038, 5.727, 4.196], [0.0, 5.727, 4.196], [-3.038, 5.727, 4.196], [-1.519, 4.734, 4.484], [0.0, 10.861, 4.484], [1.519, 4.734, 4.484], [-1.521, 8.026, 5.046], [0.002, 1.879, 5.025], [1.518, 8.008, 5.029], [-1.503, 4.223, 6.235], [-0.022, 10.468, 6.316], [1.53, 4.324, 6.315], [0.009, 1.366, 6.753], [1.503, 7.493, 6.762], [-1.519, 7.566, 6.806], [-0.016, 6.562, 7.12], [-3.026, 6.562, 7.136], [3.036, 6.577, 7.182], [-3.005, 4.658, 7.366], [0.001, 4.666, 7.428], [3.016, 4.674, 7.526], [1.458, 8.862, 8.063], [0.029, 2.691, 8.09], [-1.522, 8.86, 8.18], [-1.507, 4.796, 8.684], [-0.046, 10.894, 8.975], [1.516, 4.756, 9.002], [-1.546, 2.754, 9.196], [1.516, 2.881, 9.492], [0.027, 9.004, 9.492], [2.942, 7.126, 9.915], [0.021, 7.177, 9.93], [-3.067, 7.137, 9.953], [-1.504, 6.084, 10.166], [4.48, 6.162, 10.251], [1.765, 9.614, 10.601], [1.444, 6.073, 10.615], [-0.105, 3.199, 10.669], [-1.495, 9.18, 10.908], [-1.363, 3.978, 11.775], [-1.328, 9.236, 12.767], [-0.337, 11.794, 12.826], [1.407, 8.459, 13.267], [1.466, 5.623, 13.42], [-1.295, 6.286, 13.503], [0.622, 3.003, 13.692], [-0.736, 9.055, 15.719], [2.11, 6.289, 16.022], [1.136, 3.733, 16.403], [-0.64, 6.223, 16.391], [-1.634, 3.689, 16.498], [-3.472, 6.935, 16.486], [-0.479, 4.367, 18.884], [-2.966, 7.627, 19.007], [2.276, 4.144, 18.986], [-0.136, 7.147, 18.943], [-1.058, 1.701, 19.692], [-3.152, 4.887, 19.83], [-0.324, 4.622, 21.816], [-2.444, 7.782, 21.904], [1.202, 8.513, 22.657], [3.367, 5.338, 22.613], [-0.533, 1.871, 22.599], [-3.02, 5.114, 22.756], [-0.03, 2.55, 25.113], [-1.969, 5.794, 25.135], [4.364, 5.757, 25.271], [1.654, 9.334, 25.339], [1.52, 6.409, 25.468], [-1.094, 9.247, 25.506], [2.208, 6.786, 27.971], [-0.16, 10.015, 27.911], [-4.156, 6.566, 27.965], [-1.996, 3.447, 27.996]]}, "structure_relaxed_in_r2scan": {"lattice_angstrom": [[4.557, 6.128, 0.0], [-4.557, 6.128, 0.0], [0.203, -2.245, 45.147]], "species": ["Te", "Te", "Te", "Te", "Te", "Ta", "Te", "Ta", "O", "Te", "O", "O", "Ga", "Ga", "Ga", "O", "O", "O", "Ga", "Ga", "Ga", "O", "O", "O", "O", "O", "O", "Ga", "Ga", "Ga", "O", "O", "O", "Ga", "Ga", "Ga", "O", "O", "O", "O", "O", "O", "Ga", "Ga", "Ga", "O", "O", "O", "Ga", "Ga", "Ga", "O", "O", "O", "O", "O", "O", "Ga", "Ga", "Ga", "O", "O", "O", "Ga", "Ga", "Ga", "O", "O", "O", "O", "O", "O", "Ga", "Ga", "Ga", "O", "O", "O", "Ga", "Ga", "Ga", "O", "O", "O", "O", "O", "O", "Ga", "Ga", "Ga", "O", "O", "O", "Ga", "Ga", "Ga", "O", "O", "O", "O", "O", "O", "Ga", "Ga", "Ga", "O", "O", "O", "Ga", "Ga", "Ga", "O", "O", "O", "O", "O", "O", "Ga", "Ga", "Ga", "O", "O", "O", "Ga", "Ga", "O", "Ga", "O", "O", "Ta", "Ta", "Te", "Te", "Ta", "Te", "Te", "Te", "Te", "Ta", "Ta", "Te", "Te", "Ta", "Ta", "Te", "Te", "Te", "Te", "Te", "Te", "Te", "Te", "Ta", "Ta", "Te", "Te", "Ta", "Ta", "Te", "Te", "Ta", "Ta", "Te", "Te"], "cartesian_positions_angstrom": [[1.161, 6.044, -16.779], [-1.032, 9.124, -16.532], [4.092, 5.829, -14.341], [-0.718, 6.594, -13.935], [2.335, 8.765, -13.807], [-0.302, 9.307, -13.658], [1.324, 3.64, -12.862], [1.607, 6.346, -12.389], [-0.26, 9.668, -11.869], [-2.726, 5.694, -11.449], [0.403, 6.393, -10.921], [2.91, 6.325, -10.864], [1.44, 3.365, -10.26], [-1.64, 3.52, -10.192], [-0.068, 9.434, -10.076], [-0.14, 2.404, -9.994], [1.505, 8.54, -9.804], [-1.617, 8.504, -9.77], [-0.102, 0.438, -9.691], [1.552, 6.631, -9.422], [-1.527, 6.643, -9.386], [1.494, 4.685, -8.873], [-0.081, 10.823, -8.831], [-1.469, 4.687, -8.705], [0.001, 6.791, -8.138], [3.036, 6.758, -8.141], [-3.061, 6.746, -8.116], [3.033, 4.838, -7.442], [0.003, 4.822, -7.415], [-3.038, 4.881, -7.398], [0.01, 2.925, -7.096], [1.519, 9.09, -7.076], [-1.526, 9.07, -7.058], [3.041, 8.087, -6.812], [-3.039, 8.063, -6.796], [0.002, 8.104, -6.779], [-1.51, 5.246, -6.238], [-0.01, 11.34, -6.264], [1.516, 5.212, -6.278], [3.036, 7.622, -5.038], [0.004, 7.614, -5.024], [-3.039, 7.617, -5.021], [-1.519, 4.751, -4.484], [0.0, 10.878, -4.484], [1.519, 4.751, -4.484], [-1.519, 9.885, -4.196], [0.0, 3.757, -4.196], [1.519, 9.885, -4.196], [-1.519, 7.976, -3.866], [0.0, 1.848, -3.866], [1.519, 7.976, -3.866], [-1.519, 6.085, -3.178], [0.0, 12.213, -3.178], [1.519, 6.085, -3.178], [3.038, 8.141, -2.462], [0.0, 8.141, -2.462], [-3.038, 8.141, -2.462], [3.038, 6.251, -1.775], [0.0, 6.251, -1.775], [-3.038, 6.251, -1.775], [3.038, 4.341, -1.445], [0.0, 4.341, -1.445], [-3.038, 4.341, -1.445], [-1.519, 3.348, -1.156], [0.0, 9.476, -1.156], [1.519, 3.348, -1.156], [-1.519, 6.604, -0.616], [0.0, 0.476, -0.616], [1.519, 6.604, -0.616], [-1.519, 2.88, 0.616], [0.0, 9.008, 0.616], [1.519, 2.88, 0.616], [-1.519, 6.136, 1.156], [0.0, 0.008, 1.156], [1.519, 6.136, 1.156], [3.038, 5.143, 1.445], [0.0, 5.143, 1.445], [-3.038, 5.143, 1.445], [-1.519, 9.361, 1.775], [0.0, 3.233, 1.775], [1.519, 9.361, 1.775], [-1.519, 7.471, 2.462], [0.0, 1.343, 2.462], [1.519, 7.471, 2.462], [-1.519, 3.399, 3.178], [0.0, 9.527, 3.178], [1.519, 3.399, 3.178], [3.038, 7.636, 3.866], [0.0, 7.636, 3.866], [-3.038, 7.636, 3.866], [3.038, 5.727, 4.196], [0.0, 5.727, 4.196], [-3.038, 5.727, 4.196], [-1.519, 4.734, 4.484], [0.0, 10.861, 4.484], [1.519, 4.734, 4.484], [-1.52, 8.0, 5.03], [0.001, 1.86, 5.001], [1.519, 7.989, 5.005], [-1.508, 4.211, 6.212], [-0.016, 10.448, 6.29], [1.525, 4.301, 6.284], [0.006, 1.359, 6.75], [1.507, 7.481, 6.76], [-1.516, 7.55, 6.818], [-0.01, 6.536, 7.063], [-3.029, 6.543, 7.079], [3.037, 6.539, 7.107], [-3.007, 4.639, 7.376], [0.002, 4.644, 7.436], [3.014, 4.646, 7.521], [1.474, 8.846, 8.028], [0.014, 2.685, 8.055], [-1.51, 8.849, 8.168], [-1.515, 4.814, 8.662], [-0.034, 10.898, 8.917], [1.513, 4.75, 8.93], [-1.544, 2.733, 9.195], [1.521, 2.901, 9.514], [0.044, 9.01, 9.521], [2.947, 7.08, 9.852], [0.018, 7.166, 9.895], [-3.066, 7.161, 9.918], [-1.513, 6.092, 10.168], [4.501, 6.161, 10.215], [1.729, 9.545, 10.526], [1.444, 6.091, 10.611], [-0.141, 3.219, 10.599], [-1.478, 9.214, 10.896], [-1.416, 3.966, 11.755], [-1.318, 9.281, 12.787], [-0.325, 11.844, 12.806], [1.393, 8.458, 13.23], [1.478, 5.638, 13.444], [-1.268, 6.256, 13.488], [0.595, 3.034, 13.57], [-0.744, 9.093, 15.735], [2.051, 6.242, 16.055], [1.082, 3.698, 16.276], [-0.76, 6.205, 16.406], [-1.65, 3.611, 16.358], [-3.566, 6.853, 16.388], [-0.638, 4.394, 18.812], [-2.893, 7.345, 18.912], [2.104, 3.978, 18.927], [-0.111, 7.127, 18.949], [-1.05, 1.656, 19.564], [-3.331, 4.694, 19.682], [-0.428, 4.538, 21.774], [-2.659, 7.608, 21.849], [0.981, 8.309, 22.511], [3.244, 5.211, 22.507], [-0.789, 1.843, 22.508], [-3.145, 4.91, 22.615], [-0.257, 2.284, 25.058], [-2.159, 5.536, 25.071], [4.201, 5.407, 25.189], [1.412, 9.111, 25.204], [1.313, 6.112, 25.312], [-1.321, 8.939, 25.314], [1.841, 6.407, 27.834], [-0.513, 9.656, 27.794], [-4.51, 6.208, 27.925], [-2.332, 3.078, 27.937]]}}, {"contact_face": "(100)", "contact_strains_percent": [4.6, -0.4], "area_angstrom2": 74.5, "formula": "Ga64O96Ta16Te30", "electron_barrier_eV": 0.28, "hole_barrier_eV": 3.91, "interface_energy_J_per_m2": 1.12, "rough_electron_barriers_at_the_semiconductors_upper_and_lower_faces_from_the_field_in_its_middle_eV": [-0.03, 0.59], "k_mesh": [4, 4, 1], "largest_force_eV_per_angstrom": 0.099, "relaxation_settled": true, "thickest_mixed_layer_angstrom": 0.0, "contact_atoms": 46, "contact_atoms_over_3.6_angstrom_from_the_semiconductors": 34, "structure_from_the_learned_potential": {"lattice_angstrom": [[4.557, 6.128, 0.0], [-7.596, 6.128, 0.0], [-2.434, -2.927, 41.259]], "species": ["Te", "Te", "Ta", "Ta", "Te", "Te", "Te", "Te", "Te", "Ta", "Ta", "O", "O", "Ga", "O", "O", "Ga", "Ga", "O", "Ga", "O", "O", "O", "Ga", "Ga", "Ga", "Ga", "O", "O", "O", "O", "O", "O", "O", "O", "Ga", "Ga", "Ga", "Ga", "O", "O", "O", "O", "Ga", "Ga", "Ga", "Ga", "O", "O", "O", "O", "O", "O", "O", "O", "Ga", "Ga", "Ga", "Ga", "O", "O", "O", "O", "Ga", "Ga", "Ga", "Ga", "O", "O", "O", "O", "O", "O", "O", "O", "Ga", "Ga", "Ga", "Ga", "O", "O", "O", "O", "Ga", "Ga", "Ga", "Ga", "O", "O", "O", "O", "O", "O", "O", "O", "Ga", "Ga", "Ga", "Ga", "O", "O", "O", "O", "Ga", "Ga", "Ga", "Ga", "O", "O", "O", "O", "O", "O", "O", "O", "Ga", "Ga", "Ga", "Ga", "O", "O", "O", "O", "Ga", "Ga", "Ga", "Ga", "O", "O", "O", "O", "O", "O", "O", "O", "Ga", "Ga", "Ga", "Ga", "O", "O", "O", "O", "Ga", "Ga", "Ga", "Ga", "O", "O", "O", "O", "O", "O", "O", "O", "Ga", "Ga", "Ga", "Ga", "O", "O", "O", "O", "Ga", "Ga", "Ga", "Ga", "O", "O", "O", "O", "Ta", "Ta", "Te", "Te", "Te", "Te", "Te", "Te", "Ta", "Te", "Ta", "Te", "Te", "Ta", "Ta", "Te", "Te", "Te", "Te", "Ta", "Ta", "Te", "Te", "Te", "Te", "Te", "Te", "Ta", "Ta", "Te", "Te", "Ta", "Ta", "Te", "Te"], "cartesian_positions_angstrom": [[0.32, 3.782, -15.373], [2.756, 6.743, -14.95], [-1.617, 5.532, -14.98], [0.54, 8.254, -14.992], [-4.062, 7.056, -14.15], [-1.694, 9.892, -13.774], [-0.696, 6.98, -12.883], [-2.454, 3.702, -12.865], [2.262, 3.844, -12.641], [-4.728, 5.416, -12.057], [-3.126, 8.305, -11.658], [-6.128, 5.978, -10.987], [-3.331, 6.285, -10.903], [-3.232, 10.802, -10.764], [0.004, 5.941, -10.668], [3.254, 6.231, -10.585], [-0.146, 9.468, -10.334], [-1.665, 3.311, -10.276], [-1.668, 8.259, -10.209], [1.55, 3.373, -10.248], [-4.584, 8.276, -10.151], [-0.044, 2.457, -10.014], [1.397, 8.385, -9.939], [1.542, 6.458, -9.717], [-1.38, 6.481, -9.497], [-4.537, 6.603, -9.272], [-0.126, 0.724, -9.225], [-1.684, 4.633, -8.946], [1.587, 4.628, -8.846], [-3.002, 10.978, -8.815], [-4.629, 4.702, -8.805], [-6.096, 6.893, -8.171], [-2.993, 6.726, -8.143], [-0.021, 6.668, -8.097], [2.958, 6.81, -8.025], [3.074, 4.851, -7.46], [-1.543, 10.912, -7.453], [-3.076, 4.804, -7.43], [0.03, 4.835, -7.408], [-1.505, 9.006, -7.217], [-4.522, 9.044, -7.211], [-0.022, 2.931, -7.182], [-3.087, 2.929, -7.114], [-0.009, 8.021, -6.808], [-3.02, 8.07, -6.814], [1.533, 2.037, -6.767], [-1.56, 2.009, -6.74], [-3.02, 11.318, -6.274], [-4.588, 5.227, -6.279], [1.543, 5.146, -6.279], [-1.528, 5.145, -6.3], [-0.002, 7.585, -5.039], [-1.518, 1.481, -5.015], [-3.037, 7.612, -5.052], [-6.079, 7.63, -5.042], [-3.038, 10.878, -4.484], [-4.557, 4.751, -4.484], [1.519, 4.751, -4.484], [-1.519, 4.751, -4.484], [0.0, 3.757, -4.196], [-4.557, 9.885, -4.196], [-3.038, 3.757, -4.196], [-1.519, 9.885, -4.196], [0.0, 1.848, -3.866], [-4.557, 7.976, -3.866], [1.519, 7.976, -3.866], [-1.519, 7.976, -3.866], [-3.038, 12.213, -3.178], [-4.557, 6.085, -3.178], [1.519, 6.085, -3.178], [-1.519, 6.085, -3.178], [0.0, 8.141, -2.462], [-1.519, 2.013, -2.462], [-3.038, 8.141, -2.462], [-6.076, 8.141, -2.462], [0.0, 6.251, -1.775], [3.038, 6.251, -1.775], [-3.038, 6.251, -1.775], [-6.076, 6.251, -1.775], [0.0, 4.341, -1.445], [3.038, 4.341, -1.445], [-3.038, 4.341, -1.445], [-1.519, 10.469, -1.445], [0.0, 9.476, -1.156], [-1.519, 3.348, -1.156], [-3.038, 9.476, -1.156], [1.519, 3.348, -1.156], [0.0, 0.476, -0.616], [-4.557, 6.604, -0.616], [1.519, 6.604, -0.616], [-1.519, 6.604, -0.616], [0.0, 9.008, 0.616], [-1.519, 2.88, 0.616], [-3.038, 9.008, 0.616], [1.519, 2.88, 0.616], [0.0, 0.008, 1.156], [-4.557, 6.136, 1.156], [1.519, 6.136, 1.156], [-1.519, 6.136, 1.156], [0.0, 5.143, 1.445], [3.038, 5.143, 1.445], [-3.038, 5.143, 1.445], [-6.076, 5.143, 1.445], [0.0, 3.233, 1.775], [-4.557, 9.361, 1.775], [-3.038, 3.233, 1.775], [-1.519, 9.361, 1.775], [0.0, 1.343, 2.462], [-4.557, 7.471, 2.462], [1.519, 7.471, 2.462], [-1.519, 7.471, 2.462], [0.0, 9.527, 3.178], [-1.519, 3.399, 3.178], [-3.038, 9.527, 3.178], [1.519, 3.399, 3.178], [0.0, 7.636, 3.866], [-1.519, 1.509, 3.866], [-3.038, 7.636, 3.866], [-6.076, 7.636, 3.866], [0.0, 5.727, 4.196], [3.038, 5.727, 4.196], [-3.038, 5.727, 4.196], [-6.076, 5.727, 4.196], [-4.557, 4.734, 4.484], [-1.519, 4.734, 4.484], [-3.038, 10.861, 4.484], [1.519, 4.734, 4.484], [-0.006, 1.893, 5.03], [-4.551, 8.013, 5.044], [1.524, 8.004, 5.044], [-1.523, 8.016, 5.039], [-4.565, 4.254, 6.258], [-1.516, 4.33, 6.308], [-3.035, 10.445, 6.318], [1.516, 4.27, 6.271], [1.536, 7.506, 6.783], [-0.017, 1.401, 6.766], [-1.527, 7.534, 6.779], [-4.542, 7.516, 6.785], [-6.085, 6.582, 7.121], [-0.004, 6.584, 7.162], [3.048, 6.548, 7.168], [-3.029, 6.562, 7.176], [-3.059, 4.657, 7.413], [-1.504, 10.806, 7.436], [3.021, 4.657, 7.442], [0.013, 4.673, 7.444], [-2.983, 2.725, 8.108], [-0.062, 2.721, 8.11], [-4.504, 8.849, 8.137], [-1.556, 8.839, 8.156], [-4.575, 4.792, 8.742], [1.527, 4.753, 8.796], [-1.51, 4.794, 8.962], [-3.046, 10.89, 9.01], [1.506, 2.792, 9.241], [0.031, 8.949, 9.273], [-3.057, 9.042, 9.55], [-1.559, 2.903, 9.553], [-6.017, 7.123, 9.824], [0.063, 7.127, 9.912], [3.02, 7.164, 10.012], [-3.056, 7.21, 10.039], [-1.507, 6.206, 10.213], [-4.546, 6.043, 10.327], [-7.563, 6.179, 10.303], [1.541, 6.032, 10.404], [-3.238, 3.462, 10.663], [0.058, 3.152, 10.725], [-1.328, 9.282, 10.821], [-4.76, 9.42, 10.884], [-4.648, 3.934, 11.935], [1.357, 3.823, 11.895], [-2.395, 11.64, 12.706], [-1.1, 5.422, 12.729], [1.493, 8.096, 13.257], [0.597, 2.48, 14.258], [2.13, 4.857, 14.429], [-4.292, 5.215, 15.126], [-1.974, 3.902, 14.985], [-2.129, 8.456, 14.841], [-0.12, 6.646, 15.132], [-0.412, 4.716, 17.066], [1.806, 7.865, 16.736], [-0.659, 9.203, 17.079], [-2.456, 6.657, 16.968], [-2.707, 11.211, 17.229], [-4.879, 8.077, 17.365], [-0.99, 7.463, 19.226], [-3.374, 4.5, 18.877], [-3.043, 9.183, 19.071], [-5.533, 5.987, 19.176], [2.247, 4.693, 19.966], [-0.154, 1.721, 19.898], [-1.888, 10.568, 21.278], [-4.279, 7.603, 21.173], [1.309, 7.768, 22.353], [-1.084, 4.8, 22.012], [3.461, 6.276, 21.967], [1.048, 3.145, 22.083], [2.957, 4.146, 23.782], [0.696, 1.111, 23.87], [-1.41, 3.104, 24.242], [0.519, 5.548, 24.134], [-3.809, 4.599, 24.387], [-1.488, 7.506, 24.638]]}, "structure_relaxed_in_r2scan": {"lattice_angstrom": [[4.557, 6.128, 0.0], [-7.596, 6.128, 0.0], [-2.322, -3.2, 41.635]], "species": ["Te", "Te", "Ta", "Ta", "Te", "Te", "Te", "Te", "Te", "Ta", "Ta", "O", "O", "Ga", "O", "O", "Ga", "Ga", "O", "Ga", "O", "O", "O", "Ga", "Ga", "Ga", "Ga", "O", "O", "O", "O", "O", "O", "O", "O", "Ga", "Ga", "Ga", "Ga", "O", "O", "O", "O", "Ga", "Ga", "Ga", "Ga", "O", "O", "O", "O", "O", "O", "O", "O", "Ga", "Ga", "Ga", "Ga", "O", "O", "O", "O", "Ga", "Ga", "Ga", "Ga", "O", "O", "O", "O", "O", "O", "O", "O", "Ga", "Ga", "Ga", "Ga", "O", "O", "O", "O", "Ga", "Ga", "Ga", "Ga", "O", "O", "O", "O", "O", "O", "O", "O", "Ga", "Ga", "Ga", "Ga", "O", "O", "O", "O", "Ga", "Ga", "Ga", "Ga", "O", "O", "O", "O", "O", "O", "O", "O", "Ga", "Ga", "Ga", "Ga", "O", "O", "O", "O", "Ga", "Ga", "Ga", "Ga", "O", "O", "O", "O", "O", "O", "O", "O", "Ga", "Ga", "Ga", "Ga", "O", "O", "O", "O", "Ga", "Ga", "Ga", "Ga", "O", "O", "O", "O", "O", "O", "O", "O", "Ga", "Ga", "Ga", "Ga", "O", "O", "O", "O", "Ga", "Ga", "Ga", "Ga", "O", "O", "O", "O", "Ta", "Ta", "Te", "Te", "Te", "Te", "Te", "Te", "Ta", "Te", "Ta", "Te", "Te", "Ta", "Ta", "Te", "Te", "Te", "Te", "Ta", "Ta", "Te", "Te", "Te", "Te", "Te", "Te", "Ta", "Ta", "Te", "Te", "Ta", "Ta", "Te", "Te"], "cartesian_positions_angstrom": [[0.353, 3.855, -15.522], [2.847, 6.811, -15.05], [-1.482, 5.654, -15.012], [0.544, 8.242, -15.033], [-3.979, 7.044, -14.127], [-1.674, 9.944, -13.733], [-0.591, 6.983, -12.886], [-2.405, 3.767, -12.937], [2.252, 3.808, -12.648], [-4.676, 5.384, -12.045], [-3.144, 8.314, -11.572], [-6.059, 5.979, -10.908], [-3.304, 6.293, -10.855], [-3.157, 10.794, -10.734], [0.032, 5.924, -10.639], [3.296, 6.217, -10.574], [-0.117, 9.453, -10.339], [-1.64, 3.342, -10.35], [-1.623, 8.246, -10.175], [1.544, 3.424, -10.262], [-4.571, 8.307, -10.123], [-0.028, 2.484, -9.966], [1.441, 8.384, -9.954], [1.58, 6.472, -9.756], [-1.374, 6.468, -9.506], [-4.557, 6.585, -9.296], [-0.101, 0.743, -9.228], [-1.664, 4.626, -8.928], [1.596, 4.65, -8.813], [-2.99, 10.98, -8.765], [-4.618, 4.689, -8.764], [-6.081, 6.905, -8.144], [-3.023, 6.728, -8.12], [-0.043, 6.684, -8.079], [2.989, 6.824, -8.013], [3.077, 4.882, -7.456], [-1.539, 10.928, -7.437], [-3.073, 4.816, -7.445], [0.035, 4.854, -7.427], [-1.509, 9.028, -7.149], [-4.516, 9.081, -7.143], [-0.012, 2.958, -7.126], [-3.09, 2.943, -7.072], [-0.01, 8.028, -6.81], [-3.024, 8.07, -6.82], [1.54, 2.052, -6.766], [-1.554, 2.026, -6.747], [-3.02, 11.344, -6.244], [-4.584, 5.235, -6.252], [1.541, 5.176, -6.258], [-1.53, 5.149, -6.284], [-0.002, 7.605, -5.019], [-1.518, 1.505, -5.002], [-3.037, 7.627, -5.032], [-6.076, 7.649, -5.024], [-3.038, 10.878, -4.484], [-4.557, 4.751, -4.484], [1.519, 4.751, -4.484], [-1.519, 4.751, -4.484], [0.0, 3.757, -4.196], [-4.557, 9.885, -4.196], [-3.038, 3.757, -4.196], [-1.519, 9.885, -4.196], [0.0, 1.848, -3.866], [-4.557, 7.976, -3.866], [1.519, 7.976, -3.866], [-1.519, 7.976, -3.866], [-3.038, 12.213, -3.178], [-4.557, 6.085, -3.178], [1.519, 6.085, -3.178], [-1.519, 6.085, -3.178], [0.0, 8.141, -2.462], [-1.519, 2.013, -2.462], [-3.038, 8.141, -2.462], [-6.076, 8.141, -2.462], [0.0, 6.251, -1.775], [3.038, 6.251, -1.775], [-3.038, 6.251, -1.775], [-6.076, 6.251, -1.775], [0.0, 4.341, -1.445], [3.038, 4.341, -1.445], [-3.038, 4.341, -1.445], [-1.519, 10.469, -1.445], [0.0, 9.476, -1.156], [-1.519, 3.348, -1.156], [-3.038, 9.476, -1.156], [1.519, 3.348, -1.156], [0.0, 0.476, -0.616], [-4.557, 6.604, -0.616], [1.519, 6.604, -0.616], [-1.519, 6.604, -0.616], [0.0, 9.008, 0.616], [-1.519, 2.88, 0.616], [-3.038, 9.008, 0.616], [1.519, 2.88, 0.616], [0.0, 0.008, 1.156], [-4.557, 6.136, 1.156], [1.519, 6.136, 1.156], [-1.519, 6.136, 1.156], [0.0, 5.143, 1.445], [3.038, 5.143, 1.445], [-3.038, 5.143, 1.445], [-6.076, 5.143, 1.445], [0.0, 3.233, 1.775], [-4.557, 9.361, 1.775], [-3.038, 3.233, 1.775], [-1.519, 9.361, 1.775], [0.0, 1.343, 2.462], [-4.557, 7.471, 2.462], [1.519, 7.471, 2.462], [-1.519, 7.471, 2.462], [0.0, 9.527, 3.178], [-1.519, 3.399, 3.178], [-3.038, 9.527, 3.178], [1.519, 3.399, 3.178], [0.0, 7.636, 3.866], [-1.519, 1.509, 3.866], [-3.038, 7.636, 3.866], [-6.076, 7.636, 3.866], [0.0, 5.727, 4.196], [3.038, 5.727, 4.196], [-3.038, 5.727, 4.196], [-6.076, 5.727, 4.196], [-4.557, 4.734, 4.484], [-1.519, 4.734, 4.484], [-3.038, 10.861, 4.484], [1.519, 4.734, 4.484], [-0.007, 1.873, 5.011], [-4.552, 7.99, 5.028], [1.524, 7.98, 5.027], [-1.523, 7.996, 5.023], [-4.56, 4.245, 6.238], [-1.519, 4.316, 6.284], [-3.036, 10.436, 6.294], [1.517, 4.259, 6.249], [1.533, 7.493, 6.788], [-0.017, 1.395, 6.769], [-1.524, 7.532, 6.788], [-4.547, 7.501, 6.79], [-6.089, 6.552, 7.068], [-0.007, 6.556, 7.107], [3.049, 6.524, 7.115], [-3.027, 6.546, 7.121], [-3.053, 4.643, 7.425], [-1.501, 10.78, 7.434], [3.021, 4.635, 7.444], [0.006, 4.652, 7.451], [-3.003, 2.715, 8.076], [-0.05, 2.719, 8.075], [-4.507, 8.834, 8.113], [-1.54, 8.842, 8.133], [-4.57, 4.815, 8.715], [1.523, 4.754, 8.769], [-1.526, 4.804, 8.908], [-3.054, 10.89, 8.953], [1.503, 2.787, 9.234], [0.031, 8.93, 9.299], [-3.055, 9.057, 9.586], [-1.611, 2.928, 9.591], [-6.033, 7.112, 9.781], [0.048, 7.092, 9.873], [3.017, 7.173, 9.973], [-3.046, 7.218, 10.003], [-1.517, 6.177, 10.239], [-4.535, 6.049, 10.301], [-7.578, 6.176, 10.265], [1.544, 6.049, 10.407], [-3.235, 3.399, 10.614], [0.045, 3.188, 10.669], [-1.325, 9.321, 10.767], [-4.787, 9.366, 10.831], [-4.672, 3.972, 11.961], [1.337, 3.81, 11.874], [-2.356, 11.623, 12.65], [-1.118, 5.379, 12.753], [1.438, 8.133, 13.266], [0.717, 2.472, 14.257], [2.12, 4.885, 14.39], [-4.308, 5.102, 15.136], [-1.955, 3.86, 15.066], [-2.242, 8.372, 14.831], [-0.151, 6.638, 15.154], [-0.345, 4.698, 17.1], [1.895, 7.789, 16.797], [-0.689, 9.017, 17.016], [-2.441, 6.63, 17.004], [-2.666, 11.077, 17.351], [-4.935, 8.012, 17.4], [-0.929, 7.416, 19.273], [-3.351, 4.413, 18.907], [-3.098, 9.029, 19.16], [-5.419, 5.972, 19.26], [2.276, 4.582, 20.118], [-0.071, 1.571, 20.142], [-1.868, 10.478, 21.3], [-4.157, 7.453, 21.303], [1.403, 7.602, 22.579], [-0.97, 4.672, 22.24], [3.497, 6.06, 22.189], [1.182, 2.99, 22.229], [3.092, 3.96, 23.997], [0.823, 0.942, 24.025], [-1.204, 2.971, 24.464], [0.612, 5.33, 24.42], [-3.67, 4.389, 24.679], [-1.304, 7.3, 25.06]]}}, {"contact_face": "(100)", "contact_strains_percent": [4.6, -0.4], "area_angstrom2": 74.5, "formula": "Ga64O97Ta14Te25", "electron_barrier_eV": 0.19, "hole_barrier_eV": 3.99, "interface_energy_J_per_m2": 1.01, "rough_electron_barriers_at_the_semiconductors_upper_and_lower_faces_from_the_field_in_its_middle_eV": [0.93, -0.55], "k_mesh": [4, 4, 1], "largest_force_eV_per_angstrom": 0.183, "relaxation_settled": true, "thickest_mixed_layer_angstrom": 0.1, "contact_atoms": 39, "contact_atoms_over_3.6_angstrom_from_the_semiconductors": 27, "structure_from_the_learned_potential": {"lattice_angstrom": [[4.557, 6.128, 0.0], [-7.596, 6.128, 0.0], [-1.256, -2.823, 39.229]], "species": ["Ta", "Te", "Ta", "Te", "Te", "Te", "Te", "Te", "Ta", "O", "Ta", "O", "O", "O", "Ga", "Ga", "O", "O", "O", "Ga", "O", "O", "Ga", "Ga", "Ga", "Ga", "Ga", "O", "O", "O", "O", "O", "O", "O", "O", "Ga", "Ga", "Ga", "Ga", "O", "O", "O", "O", "Ga", "Ga", "Ga", "Ga", "O", "O", "O", "O", "O", "O", "O", "O", "Ga", "Ga", "Ga", "Ga", "O", "O", "O", "O", "Ga", "Ga", "Ga", "Ga", "O", "O", "O", "O", "O", "O", "O", "O", "Ga", "Ga", "Ga", "Ga", "O", "O", "O", "O", "Ga", "Ga", "Ga", "Ga", "O", "O", "O", "O", "O", "O", "O", "O", "Ga", "Ga", "Ga", "Ga", "O", "O", "O", "O", "Ga", "Ga", "Ga", "Ga", "O", "O", "O", "O", "O", "O", "O", "O", "Ga", "Ga", "Ga", "Ga", "O", "O", "O", "O", "Ga", "Ga", "Ga", "Ga", "O", "O", "O", "O", "O", "O", "O", "O", "Ga", "Ga", "Ga", "Ga", "O", "O", "O", "O", "Ga", "Ga", "Ga", "Ga", "O", "O", "O", "O", "O", "O", "O", "O", "Ga", "Ga", "Ga", "O", "Ga", "O", "Ga", "Ga", "O", "O", "O", "Ga", "Ga", "O", "O", "O", "Ta", "Te", "Ta", "Te", "Te", "Te", "Te", "Ta", "Ta", "Te", "Te", "Ta", "Ta", "Te", "Te", "Te", "Te", "Te", "Te", "Te", "Te", "Ta", "Ta", "Te", "Te", "Ta", "Ta", "Te", "Te"], "cartesian_positions_angstrom": [[0.311, 5.292, -15.161], [-1.938, 6.764, -15.059], [-2.067, 1.884, -15.135], [-4.024, 3.652, -15.4], [2.398, 3.37, -14.148], [-7.158, 6.623, -14.033], [1.044, 6.973, -13.09], [-0.901, 3.596, -12.946], [3.322, 5.274, -12.441], [-3.09, 10.196, -11.772], [1.305, 2.004, -11.617], [-6.119, 6.278, -10.818], [2.992, 6.122, -10.7], [-2.975, 5.683, -10.682], [1.045, 4.448, -10.658], [-2.162, 3.959, -10.602], [0.079, 6.058, -10.538], [-4.591, 8.169, -10.464], [-0.02, 2.146, -10.291], [-3.202, 9.351, -10.165], [1.406, 8.601, -10.116], [-1.693, 8.304, -10.106], [-4.525, 6.316, -9.725], [-1.557, 6.446, -9.607], [0.002, 0.349, -9.488], [1.567, 6.759, -9.464], [-0.206, 8.967, -9.313], [-3.128, 10.708, -8.876], [-1.499, 4.624, -8.816], [-4.667, 4.579, -8.777], [1.452, 4.794, -8.772], [-0.01, 7.202, -8.297], [-3.084, 6.706, -8.201], [-6.112, 6.673, -8.177], [3.047, 6.785, -8.171], [2.98, 4.798, -7.464], [0.01, 4.688, -7.459], [-3.004, 4.878, -7.402], [-1.544, 11.004, -7.37], [-4.57, 8.996, -7.277], [-1.529, 9.059, -7.194], [0.019, 2.835, -7.195], [-3.038, 2.96, -7.118], [-6.056, 7.998, -6.846], [-3.056, 8.033, -6.853], [-1.523, 1.938, -6.804], [0.0, 8.124, -6.673], [-3.089, 11.305, -6.293], [-4.548, 5.213, -6.265], [1.487, 5.199, -6.287], [-1.46, 5.228, -6.297], [-0.004, 7.566, -4.998], [-1.53, 1.48, -5.051], [-3.029, 7.624, -5.078], [-6.07, 7.601, -5.064], [-3.038, 10.878, -4.484], [-4.557, 4.751, -4.484], [1.519, 4.751, -4.484], [-1.519, 4.751, -4.484], [0.0, 3.757, -4.196], [-4.557, 9.885, -4.196], [-3.038, 3.757, -4.196], [-1.519, 9.885, -4.196], [0.0, 1.848, -3.866], [-4.557, 7.976, -3.866], [1.519, 7.976, -3.866], [-1.519, 7.976, -3.866], [-3.038, 12.213, -3.178], [-4.557, 6.085, -3.178], [1.519, 6.085, -3.178], [-1.519, 6.085, -3.178], [0.0, 8.141, -2.462], [-1.519, 2.013, -2.462], [-3.038, 8.141, -2.462], [-6.076, 8.141, -2.462], [0.0, 6.251, -1.775], [3.038, 6.251, -1.775], [-3.038, 6.251, -1.775], [-6.076, 6.251, -1.775], [0.0, 4.341, -1.445], [3.038, 4.341, -1.445], [-3.038, 4.341, -1.445], [-1.519, 10.469, -1.445], [0.0, 9.476, -1.156], [-1.519, 3.348, -1.156], [-3.038, 9.476, -1.156], [1.519, 3.348, -1.156], [0.0, 0.476, -0.616], [-4.557, 6.604, -0.616], [1.519, 6.604, -0.616], [-1.519, 6.604, -0.616], [0.0, 9.008, 0.616], [-1.519, 2.88, 0.616], [-3.038, 9.008, 0.616], [1.519, 2.88, 0.616], [0.0, 0.008, 1.156], [-4.557, 6.136, 1.156], [1.519, 6.136, 1.156], [-1.519, 6.136, 1.156], [0.0, 5.143, 1.445], [3.038, 5.143, 1.445], [-3.038, 5.143, 1.445], [-6.076, 5.143, 1.445], [0.0, 3.233, 1.775], [-4.557, 9.361, 1.775], [-3.038, 3.233, 1.775], [-1.519, 9.361, 1.775], [0.0, 1.343, 2.462], [-4.557, 7.471, 2.462], [1.519, 7.471, 2.462], [-1.519, 7.471, 2.462], [0.0, 9.527, 3.178], [-1.519, 3.399, 3.178], [-3.038, 9.527, 3.178], [1.519, 3.399, 3.178], [0.0, 7.636, 3.866], [-1.519, 1.509, 3.866], [-3.038, 7.636, 3.866], [-6.076, 7.636, 3.866], [0.0, 5.727, 4.196], [3.038, 5.727, 4.196], [-3.038, 5.727, 4.196], [-6.076, 5.727, 4.196], [-4.557, 4.734, 4.484], [-1.519, 4.734, 4.484], [-3.038, 10.861, 4.484], [1.519, 4.734, 4.484], [0.0, 1.849, 5.061], [-4.559, 8.004, 5.005], [1.515, 8.009, 5.054], [-1.514, 8.027, 5.044], [-4.556, 4.321, 6.285], [-1.474, 4.277, 6.306], [-3.056, 10.442, 6.276], [1.485, 4.264, 6.25], [-4.517, 7.437, 6.712], [-0.034, 1.343, 6.806], [-1.5, 7.585, 6.815], [1.514, 7.584, 6.833], [-2.98, 6.52, 7.04], [2.991, 6.556, 7.175], [-6.067, 6.568, 7.209], [0.001, 6.62, 7.245], [-1.537, 10.78, 7.402], [-3.019, 4.643, 7.428], [2.983, 4.644, 7.412], [0.025, 4.708, 7.447], [-4.52, 8.78, 7.986], [-1.457, 8.938, 8.126], [-2.993, 2.78, 8.152], [-0.018, 2.586, 8.25], [1.476, 4.637, 8.73], [-3.126, 10.976, 8.799], [-4.434, 4.865, 8.877], [-1.452, 4.855, 8.915], [1.615, 2.51, 9.222], [-1.531, 2.988, 9.489], [-3.092, 9.102, 9.47], [-2.908, 7.265, 9.642], [-0.115, 9.199, 9.628], [-5.962, 6.914, 10.142], [-4.265, 6.15, 10.248], [-1.479, 6.197, 10.262], [-1.387, 1.239, 10.348], [-0.021, 7.308, 10.408], [-4.777, 9.394, 10.486], [-2.514, 11.58, 10.485], [1.775, 4.883, 10.579], [-1.681, 9.845, 10.618], [-3.086, 3.065, 10.753], [-0.149, 3.613, 10.938], [1.702, 7.364, 11.507], [-2.862, 5.734, 12.393], [-0.164, 3.686, 12.802], [3.82, 5.675, 12.835], [-5.642, 8.334, 13.172], [0.369, 6.02, 13.937], [-2.239, 2.586, 14.042], [2.53, 4.289, 15.031], [0.092, 1.106, 15.078], [-5.274, 5.632, 15.308], [-2.854, 8.727, 15.21], [-2.752, 10.844, 16.978], [-4.924, 7.946, 16.891], [2.696, 6.412, 16.871], [0.43, 3.384, 16.686], [-0.403, 9.222, 17.828], [-2.773, 6.212, 17.924], [-4.027, 9.487, 19.092], [-6.162, 6.38, 19.025], [0.357, 6.175, 20.202], [-1.784, 3.051, 19.884], [-1.643, 7.899, 19.912], [-3.976, 4.628, 20.02], [-1.311, 9.877, 21.797], [-3.499, 6.716, 21.726], [-1.456, 4.716, 22.111], [1.137, 8.358, 22.006], [0.982, 3.208, 22.245], [3.151, 6.43, 22.403]]}, "structure_relaxed_in_r2scan": {"lattice_angstrom": [[4.557, 6.128, 0.0], [-7.596, 6.128, 0.0], [-1.531, -2.797, 39.419]], "species": ["Ta", "Te", "Ta", "Te", "Te", "Te", "Te", "Te", "Ta", "O", "Ta", "O", "O", "O", "Ga", "Ga", "O", "O", "O", "Ga", "O", "O", "Ga", "Ga", "Ga", "Ga", "Ga", "O", "O", "O", "O", "O", "O", "O", "O", "Ga", "Ga", "Ga", "Ga", "O", "O", "O", "O", "Ga", "Ga", "Ga", "Ga", "O", "O", "O", "O", "O", "O", "O", "O", "Ga", "Ga", "Ga", "Ga", "O", "O", "O", "O", "Ga", "Ga", "Ga", "Ga", "O", "O", "O", "O", "O", "O", "O", "O", "Ga", "Ga", "Ga", "Ga", "O", "O", "O", "O", "Ga", "Ga", "Ga", "Ga", "O", "O", "O", "O", "O", "O", "O", "O", "Ga", "Ga", "Ga", "Ga", "O", "O", "O", "O", "Ga", "Ga", "Ga", "Ga", "O", "O", "O", "O", "O", "O", "O", "O", "Ga", "Ga", "Ga", "Ga", "O", "O", "O", "O", "Ga", "Ga", "Ga", "Ga", "O", "O", "O", "O", "O", "O", "O", "O", "Ga", "Ga", "Ga", "Ga", "O", "O", "O", "O", "Ga", "Ga", "Ga", "Ga", "O", "O", "O", "O", "O", "O", "O", "O", "Ga", "Ga", "Ga", "O", "Ga", "O", "Ga", "Ga", "O", "O", "O", "Ga", "Ga", "O", "O", "O", "Ta", "Te", "Ta", "Te", "Te", "Te", "Te", "Ta", "Ta", "Te", "Te", "Ta", "Ta", "Te", "Te", "Te", "Te", "Te", "Te", "Te", "Te", "Ta", "Ta", "Te", "Te", "Ta", "Ta", "Te", "Te"], "cartesian_positions_angstrom": [[0.461, 5.319, -15.091], [-1.82, 6.792, -14.944], [-1.94, 1.85, -15.11], [-3.895, 3.614, -15.316], [2.522, 3.354, -14.117], [-7.056, 6.604, -14.068], [1.139, 7.026, -12.993], [-0.771, 3.619, -12.967], [3.334, 5.348, -12.554], [-3.062, 10.349, -11.71], [1.356, 2.015, -11.589], [-6.047, 6.289, -10.781], [2.992, 6.048, -10.632], [-2.926, 5.674, -10.662], [1.167, 4.469, -10.665], [-2.055, 3.957, -10.642], [0.134, 6.048, -10.532], [-4.54, 8.188, -10.435], [-0.01, 2.125, -10.314], [-3.164, 9.395, -10.202], [1.484, 8.632, -10.088], [-1.66, 8.326, -10.102], [-4.463, 6.327, -9.733], [-1.504, 6.461, -9.63], [0.018, 0.318, -9.531], [1.62, 6.784, -9.483], [-0.148, 8.988, -9.371], [-3.084, 10.694, -8.826], [-1.47, 4.657, -8.785], [-4.633, 4.577, -8.762], [1.469, 4.762, -8.744], [0.022, 7.243, -8.307], [-3.076, 6.721, -8.19], [-6.13, 6.686, -8.148], [3.053, 6.784, -8.137], [2.985, 4.814, -7.466], [0.018, 4.689, -7.464], [-2.991, 4.893, -7.408], [-1.552, 11.011, -7.39], [-4.57, 9.01, -7.206], [-1.533, 9.074, -7.13], [0.017, 2.851, -7.129], [-3.023, 2.981, -7.069], [-6.061, 8.0, -6.845], [-3.053, 8.044, -6.85], [-1.521, 1.938, -6.8], [0.006, 8.145, -6.683], [-3.089, 11.316, -6.267], [-4.55, 5.218, -6.252], [1.485, 5.216, -6.263], [-1.453, 5.246, -6.272], [-0.0, 7.592, -4.99], [-1.529, 1.492, -5.028], [-3.03, 7.632, -5.056], [-6.071, 7.615, -5.042], [-3.038, 10.878, -4.484], [-4.557, 4.751, -4.484], [1.519, 4.751, -4.484], [-1.519, 4.751, -4.484], [0.0, 3.757, -4.196], [-4.557, 9.885, -4.196], [-3.038, 3.757, -4.196], [-1.519, 9.885, -4.196], [0.0, 1.848, -3.866], [-4.557, 7.976, -3.866], [1.519, 7.976, -3.866], [-1.519, 7.976, -3.866], [-3.038, 12.213, -3.178], [-4.557, 6.085, -3.178], [1.519, 6.085, -3.178], [-1.519, 6.085, -3.178], [0.0, 8.141, -2.462], [-1.519, 2.013, -2.462], [-3.038, 8.141, -2.462], [-6.076, 8.141, -2.462], [0.0, 6.251, -1.775], [3.038, 6.251, -1.775], [-3.038, 6.251, -1.775], [-6.076, 6.251, -1.775], [0.0, 4.341, -1.445], [3.038, 4.341, -1.445], [-3.038, 4.341, -1.445], [-1.519, 10.469, -1.445], [0.0, 9.476, -1.156], [-1.519, 3.348, -1.156], [-3.038, 9.476, -1.156], [1.519, 3.348, -1.156], [0.0, 0.476, -0.616], [-4.557, 6.604, -0.616], [1.519, 6.604, -0.616], [-1.519, 6.604, -0.616], [0.0, 9.008, 0.616], [-1.519, 2.88, 0.616], [-3.038, 9.008, 0.616], [1.519, 2.88, 0.616], [0.0, 0.008, 1.156], [-4.557, 6.136, 1.156], [1.519, 6.136, 1.156], [-1.519, 6.136, 1.156], [0.0, 5.143, 1.445], [3.038, 5.143, 1.445], [-3.038, 5.143, 1.445], [-6.076, 5.143, 1.445], [0.0, 3.233, 1.775], [-4.557, 9.361, 1.775], [-3.038, 3.233, 1.775], [-1.519, 9.361, 1.775], [0.0, 1.343, 2.462], [-4.557, 7.471, 2.462], [1.519, 7.471, 2.462], [-1.519, 7.471, 2.462], [0.0, 9.527, 3.178], [-1.519, 3.399, 3.178], [-3.038, 9.527, 3.178], [1.519, 3.399, 3.178], [0.0, 7.636, 3.866], [-1.519, 1.509, 3.866], [-3.038, 7.636, 3.866], [-6.076, 7.636, 3.866], [0.0, 5.727, 4.196], [3.038, 5.727, 4.196], [-3.038, 5.727, 4.196], [-6.076, 5.727, 4.196], [-4.557, 4.734, 4.484], [-1.519, 4.734, 4.484], [-3.038, 10.861, 4.484], [1.519, 4.734, 4.484], [0.0, 1.842, 5.029], [-4.56, 7.985, 4.991], [1.516, 7.991, 5.027], [-1.516, 8.008, 5.019], [-4.56, 4.281, 6.258], [-1.473, 4.283, 6.274], [-3.052, 10.397, 6.256], [1.486, 4.249, 6.225], [-4.532, 7.455, 6.734], [-0.025, 1.342, 6.796], [-1.514, 7.58, 6.815], [1.519, 7.56, 6.827], [-2.996, 6.517, 7.008], [3.006, 6.532, 7.097], [-6.075, 6.532, 7.118], [-0.008, 6.605, 7.169], [-1.536, 10.764, 7.423], [-3.022, 4.625, 7.418], [2.984, 4.626, 7.428], [0.025, 4.69, 7.444], [-4.59, 8.782, 7.997], [-1.462, 8.916, 8.116], [-2.958, 2.768, 8.102], [-0.01, 2.607, 8.184], [1.48, 4.739, 8.696], [-3.115, 10.967, 8.773], [-4.439, 4.831, 8.833], [-1.469, 4.852, 8.867], [1.536, 2.511, 9.322], [-1.528, 2.953, 9.464], [-3.117, 9.104, 9.48], [-2.95, 7.263, 9.624], [-0.149, 9.2, 9.674], [-5.99, 6.87, 10.062], [-4.296, 6.117, 10.228], [-1.502, 6.203, 10.227], [-1.422, 1.161, 10.32], [-0.049, 7.32, 10.39], [-4.764, 9.453, 10.467], [-2.608, 11.596, 10.536], [1.712, 4.879, 10.554], [-1.708, 9.853, 10.616], [-3.066, 3.031, 10.704], [0.044, 3.436, 10.707], [1.685, 7.323, 11.496], [-2.854, 5.662, 12.342], [-0.156, 3.608, 12.66], [3.747, 5.641, 12.911], [-5.582, 8.19, 12.931], [0.255, 5.899, 13.915], [-2.193, 2.634, 14.046], [2.056, 3.88, 14.932], [0.292, 1.477, 14.962], [-5.356, 5.606, 15.313], [-3.079, 8.719, 15.38], [-2.721, 10.918, 17.122], [-5.073, 7.766, 17.108], [2.74, 6.262, 16.581], [0.351, 3.343, 17.014], [-0.552, 9.158, 18.064], [-2.846, 6.065, 18.038], [-4.086, 9.436, 19.153], [-6.317, 6.337, 19.214], [0.224, 6.151, 20.429], [-1.944, 2.972, 20.11], [-1.848, 7.72, 20.078], [-4.085, 4.63, 20.189], [-1.414, 9.778, 21.949], [-3.673, 6.69, 21.966], [-1.635, 4.654, 22.358], [1.082, 8.406, 22.328], [0.829, 3.199, 22.438], [3.026, 6.404, 22.633]]}}, {"contact_face": "(001)", "contact_strains_percent": [4.0, -4.5], "area_angstrom2": 55.9, "formula": "Ga48O73Ta14Te26", "electron_barrier_eV": 0.51, "hole_barrier_eV": 3.67, "interface_energy_J_per_m2": 1.03, "rough_electron_barriers_at_the_semiconductors_upper_and_lower_faces_from_the_field_in_its_middle_eV": [1.41, -0.38], "k_mesh": [4, 4, 1], "largest_force_eV_per_angstrom": 0.176, "relaxation_settled": false, "thickest_mixed_layer_angstrom": 0.9, "contact_atoms": 40, "contact_atoms_over_3.6_angstrom_from_the_semiconductors": 25, "structure_from_the_learned_potential": {"lattice_angstrom": [[4.557, 6.128, 0.0], [-4.557, 6.128, 0.0], [-4.429, -3.736, 43.1]], "species": ["Te", "Ta", "Ta", "Te", "Te", "O", "Te", "Ta", "Ta", "O", "O", "O", "Ga", "Ga", "Ga", "O", "O", "O", "Ga", "Ga", "Ga", "O", "O", "O", "O", "O", "O", "Ga", "Ga", "Ga", "O", "O", "O", "Ga", "Ga", "Ga", "O", "O", "O", "O", "O", "O", "Ga", "Ga", "Ga", "O", "O", "O", "Ga", "Ga", "Ga", "O", "O", "O", "O", "O", "O", "Ga", "Ga", "Ga", "O", "O", "O", "Ga", "Ga", "Ga", "O", "O", "O", "O", "O", "O", "Ga", "Ga", "Ga", "O", "O", "O", "Ga", "Ga", "Ga", "O", "O", "O", "O", "O", "O", "Ga", "Ga", "Ga", "O", "O", "O", "Ga", "Ga", "Ga", "O", "O", "O", "O", "O", "O", "Ga", "Ga", "Ga", "O", "O", "O", "Ga", "Ga", "Ga", "O", "O", "O", "O", "O", "O", "Ga", "Ga", "Ga", "O", "O", "O", "Ga", "Ga", "Ga", "O", "O", "O", "Ta", "Te", "Te", "Te", "Te", "Ta", "Te", "Ta", "Ta", "Te", "Te", "Te", "Te", "Te", "Te", "Te", "Ta", "Ta", "Te", "Te", "Ta", "Ta", "Te", "Te", "Ta", "Ta", "Te", "Te", "Te", "Te", "Te", "Te"], "cartesian_positions_angstrom": [[3.531, 4.833, -14.982], [-2.15, 8.077, -14.588], [0.481, 4.639, -14.603], [0.53, 7.389, -14.066], [2.144, 3.886, -12.459], [-3.134, 6.744, -13.217], [-1.677, 3.668, -12.782], [-1.315, 6.322, -12.357], [0.141, 11.587, -12.287], [3.594, 6.318, -11.109], [-0.121, 6.321, -10.78], [-2.864, 6.206, -10.797], [0.107, 9.602, -10.409], [1.619, 3.297, -10.062], [-1.449, 3.317, -10.175], [-1.368, 8.5, -9.818], [0.077, 2.337, -9.821], [1.564, 8.42, -9.992], [1.387, 6.644, -9.448], [0.087, 0.458, -9.448], [-1.508, 6.602, -9.397], [1.555, 4.771, -8.924], [0.043, 10.844, -8.838], [-1.48, 4.659, -8.853], [3.035, 6.767, -8.231], [-0.009, 6.736, -8.084], [-3.0, 6.763, -8.116], [3.064, 4.86, -7.45], [-3.046, 4.81, -7.429], [-0.009, 4.826, -7.38], [-1.53, 9.082, -7.143], [0.009, 2.92, -7.142], [1.525, 9.032, -7.187], [3.043, 8.058, -6.818], [-0.01, 8.116, -6.783], [-3.03, 8.089, -6.764], [-1.536, 5.188, -6.284], [0.005, 11.341, -6.283], [1.533, 5.198, -6.299], [3.038, 7.602, -5.062], [-0.003, 7.604, -5.048], [-3.036, 7.59, -5.034], [-1.519, 4.751, -4.484], [0.0, 10.878, -4.484], [1.519, 4.751, -4.484], [-1.519, 9.885, -4.196], [0.0, 3.757, -4.196], [1.519, 9.885, -4.196], [-1.519, 7.976, -3.866], [0.0, 1.848, -3.866], [1.519, 7.976, -3.866], [-1.519, 6.085, -3.178], [0.0, 12.213, -3.178], [1.519, 6.085, -3.178], [3.038, 8.141, -2.462], [0.0, 8.141, -2.462], [-3.038, 8.141, -2.462], [3.038, 6.251, -1.775], [0.0, 6.251, -1.775], [-3.038, 6.251, -1.775], [3.038, 4.341, -1.445], [0.0, 4.341, -1.445], [-3.038, 4.341, -1.445], [-1.519, 3.348, -1.156], [0.0, 9.476, -1.156], [1.519, 3.348, -1.156], [-1.519, 6.604, -0.616], [0.0, 0.476, -0.616], [1.519, 6.604, -0.616], [-1.519, 2.88, 0.616], [0.0, 9.008, 0.616], [1.519, 2.88, 0.616], [-1.519, 6.136, 1.156], [0.0, 0.008, 1.156], [1.519, 6.136, 1.156], [3.038, 5.143, 1.445], [0.0, 5.143, 1.445], [-3.038, 5.143, 1.445], [-1.519, 9.361, 1.775], [0.0, 3.233, 1.775], [1.519, 9.361, 1.775], [-1.519, 7.471, 2.462], [0.0, 1.343, 2.462], [1.519, 7.471, 2.462], [-1.519, 3.399, 3.178], [0.0, 9.527, 3.178], [1.519, 3.399, 3.178], [3.038, 7.636, 3.866], [0.0, 7.636, 3.866], [-3.038, 7.636, 3.866], [3.038, 5.727, 4.196], [0.0, 5.727, 4.196], [-3.038, 5.727, 4.196], [-1.519, 4.734, 4.484], [0.0, 10.861, 4.484], [1.519, 4.734, 4.484], [-1.517, 8.01, 5.027], [0.005, 1.876, 5.025], [1.514, 8.008, 5.033], [-1.534, 4.281, 6.267], [-0.005, 10.403, 6.281], [1.538, 4.279, 6.264], [0.008, 1.39, 6.787], [-1.521, 7.551, 6.784], [1.522, 7.529, 6.793], [3.041, 6.54, 7.071], [-3.025, 6.551, 7.133], [-0.008, 6.549, 7.134], [0.012, 4.62, 7.374], [-3.058, 4.64, 7.432], [3.044, 4.656, 7.455], [0.009, 2.755, 8.046], [-1.535, 8.858, 8.129], [1.526, 8.843, 8.134], [1.534, 4.811, 8.828], [-1.573, 4.774, 8.822], [0.028, 10.92, 8.896], [-0.019, 9.034, 9.414], [-1.411, 2.843, 9.467], [1.446, 2.928, 9.587], [3.078, 7.09, 9.77], [-0.032, 7.127, 9.889], [-3.104, 7.132, 9.948], [-1.576, 6.198, 9.949], [1.538, 6.144, 10.129], [-0.049, 12.17, 10.46], [-0.033, 3.347, 10.626], [-1.485, 9.362, 10.676], [1.523, 9.199, 10.749], [1.578, 9.144, 12.603], [-1.177, 9.198, 12.672], [1.519, 6.154, 12.706], [-2.002, 5.572, 12.854], [-0.236, 2.23, 13.082], [-0.223, 11.751, 13.203], [1.537, 8.49, 15.427], [-2.928, 5.175, 15.49], [-0.198, 1.552, 15.78], [3.407, 5.111, 15.746], [-2.07, 7.739, 16.138], [-0.203, 4.409, 16.258], [-3.091, 4.576, 18.295], [-1.014, 1.427, 18.469], [-0.046, 6.878, 19.236], [2.317, 3.871, 19.262], [-2.871, 7.312, 18.928], [-0.394, 4.158, 19.194], [-3.482, 6.644, 21.452], [-1.531, 3.371, 21.49], [1.233, 3.411, 21.883], [-0.656, 5.976, 21.846], [-0.479, 8.918, 22.186], [2.065, 6.03, 22.326], [-1.521, 8.192, 24.5], [0.842, 5.058, 24.545], [0.3, 2.356, 24.379], [-1.892, 5.448, 24.368], [3.371, 4.622, 25.73], [1.07, 7.693, 25.689], [-1.933, 7.806, 27.312], [0.02, 4.558, 27.333]]}, "structure_relaxed_in_r2scan": {"lattice_angstrom": [[4.557, 6.128, 0.0], [-4.557, 6.128, 0.0], [-5.15, -4.001, 43.292]], "species": ["Te", "Ta", "Ta", "Te", "Te", "O", "Te", "Ta", "Ta", "O", "O", "O", "Ga", "Ga", "Ga", "O", "O", "O", "Ga", "Ga", "Ga", "O", "O", "O", "O", "O", "O", "Ga", "Ga", "Ga", "O", "O", "O", "Ga", "Ga", "Ga", "O", "O", "O", "O", "O", "O", "Ga", "Ga", "Ga", "O", "O", "O", "Ga", "Ga", "Ga", "O", "O", "O", "O", "O", "O", "Ga", "Ga", "Ga", "O", "O", "O", "Ga", "Ga", "Ga", "O", "O", "O", "O", "O", "O", "Ga", "Ga", "Ga", "O", "O", "O", "Ga", "Ga", "Ga", "O", "O", "O", "O", "O", "O", "Ga", "Ga", "Ga", "O", "O", "O", "Ga", "Ga", "Ga", "O", "O", "O", "O", "O", "O", "Ga", "Ga", "Ga", "O", "O", "O", "Ga", "Ga", "Ga", "O", "O", "O", "O", "O", "O", "Ga", "Ga", "Ga", "O", "O", "O", "Ga", "Ga", "Ga", "O", "O", "O", "Ta", "Te", "Te", "Te", "Te", "Ta", "Te", "Ta", "Ta", "Te", "Te", "Te", "Te", "Te", "Te", "Te", "Ta", "Ta", "Te", "Te", "Ta", "Ta", "Te", "Te", "Ta", "Ta", "Te", "Te", "Te", "Te", "Te", "Te"], "cartesian_positions_angstrom": [[3.808, 4.713, -14.964], [-2.04, 7.982, -14.54], [0.813, 4.502, -14.902], [0.638, 7.176, -13.928], [2.198, 3.883, -12.532], [-3.23, 6.784, -13.187], [-1.716, 3.676, -12.733], [-1.446, 6.32, -12.338], [0.104, 11.558, -12.287], [3.571, 6.309, -11.052], [-0.17, 6.309, -10.723], [-2.861, 6.279, -10.764], [0.081, 9.598, -10.368], [1.587, 3.325, -10.125], [-1.484, 3.326, -10.157], [-1.409, 8.527, -9.785], [0.062, 2.362, -9.789], [1.535, 8.423, -9.909], [1.354, 6.617, -9.519], [0.064, 0.481, -9.454], [-1.513, 6.626, -9.369], [1.541, 4.774, -8.91], [0.049, 10.855, -8.795], [-1.505, 4.654, -8.794], [3.032, 6.769, -8.2], [-0.003, 6.745, -8.064], [-3.012, 6.778, -8.093], [3.065, 4.882, -7.464], [-3.04, 4.83, -7.425], [-0.016, 4.845, -7.395], [-1.526, 9.108, -7.094], [0.003, 2.95, -7.09], [1.526, 9.059, -7.114], [3.042, 8.066, -6.83], [-0.008, 8.123, -6.792], [-3.031, 8.114, -6.775], [-1.529, 5.212, -6.256], [0.004, 11.349, -6.262], [1.529, 5.191, -6.287], [3.038, 7.627, -5.049], [-0.002, 7.628, -5.034], [-3.036, 7.624, -5.023], [-1.519, 4.751, -4.484], [0.0, 10.878, -4.484], [1.519, 4.751, -4.484], [-1.519, 9.885, -4.196], [0.0, 3.757, -4.196], [1.519, 9.885, -4.196], [-1.519, 7.976, -3.866], [0.0, 1.848, -3.866], [1.519, 7.976, -3.866], [-1.519, 6.085, -3.178], [0.0, 12.213, -3.178], [1.519, 6.085, -3.178], [3.038, 8.141, -2.462], [0.0, 8.141, -2.462], [-3.038, 8.141, -2.462], [3.038, 6.251, -1.775], [0.0, 6.251, -1.775], [-3.038, 6.251, -1.775], [3.038, 4.341, -1.445], [0.0, 4.341, -1.445], [-3.038, 4.341, -1.445], [-1.519, 3.348, -1.156], [0.0, 9.476, -1.156], [1.519, 3.348, -1.156], [-1.519, 6.604, -0.616], [0.0, 0.476, -0.616], [1.519, 6.604, -0.616], [-1.519, 2.88, 0.616], [0.0, 9.008, 0.616], [1.519, 2.88, 0.616], [-1.519, 6.136, 1.156], [0.0, 0.008, 1.156], [1.519, 6.136, 1.156], [3.038, 5.143, 1.445], [0.0, 5.143, 1.445], [-3.038, 5.143, 1.445], [-1.519, 9.361, 1.775], [0.0, 3.233, 1.775], [1.519, 9.361, 1.775], [-1.519, 7.471, 2.462], [0.0, 1.343, 2.462], [1.519, 7.471, 2.462], [-1.519, 3.399, 3.178], [0.0, 9.527, 3.178], [1.519, 3.399, 3.178], [3.038, 7.636, 3.866], [0.0, 7.636, 3.866], [-3.038, 7.636, 3.866], [3.038, 5.727, 4.196], [0.0, 5.727, 4.196], [-3.038, 5.727, 4.196], [-1.519, 4.734, 4.484], [0.0, 10.861, 4.484], [1.519, 4.734, 4.484], [-1.518, 7.994, 5.013], [0.003, 1.866, 5.006], [1.517, 7.996, 5.014], [-1.525, 4.277, 6.256], [0.002, 10.396, 6.257], [1.537, 4.273, 6.25], [0.007, 1.381, 6.785], [-1.522, 7.536, 6.792], [1.527, 7.52, 6.791], [3.043, 6.522, 7.025], [-3.03, 6.532, 7.074], [-0.002, 6.538, 7.083], [0.016, 4.619, 7.395], [-3.053, 4.633, 7.442], [3.053, 4.642, 7.453], [0.013, 2.749, 8.026], [-1.534, 8.856, 8.111], [1.537, 8.84, 8.114], [1.547, 4.798, 8.803], [-1.565, 4.774, 8.818], [0.031, 10.892, 8.859], [-0.008, 9.005, 9.408], [-1.408, 2.839, 9.46], [1.463, 2.895, 9.571], [3.091, 7.09, 9.735], [-0.023, 7.104, 9.828], [-3.086, 7.11, 9.888], [-1.559, 6.154, 10.043], [1.552, 6.141, 10.118], [-0.037, 12.159, 10.448], [-0.014, 3.332, 10.602], [-1.475, 9.339, 10.652], [1.513, 9.198, 10.737], [1.669, 9.176, 12.59], [-1.131, 9.274, 12.64], [1.613, 6.214, 12.689], [-1.888, 5.603, 12.782], [-0.139, 2.262, 13.038], [-0.112, 11.808, 13.195], [1.414, 8.401, 15.421], [-2.881, 5.01, 15.395], [-0.271, 1.774, 15.81], [3.499, 5.159, 15.726], [-2.175, 7.617, 16.26], [-0.092, 4.508, 16.274], [-3.174, 4.534, 18.246], [-1.018, 1.346, 18.458], [-0.079, 6.816, 19.445], [2.208, 3.789, 19.441], [-2.847, 7.172, 19.112], [-0.505, 4.085, 19.184], [-3.724, 6.49, 21.49], [-1.8, 3.22, 21.406], [0.916, 3.335, 21.959], [-0.886, 5.76, 21.96], [-0.794, 8.739, 22.511], [1.793, 5.853, 22.657], [-1.811, 7.956, 24.816], [0.442, 4.927, 24.851], [0.011, 2.207, 24.413], [-2.262, 5.243, 24.413], [2.994, 4.367, 26.002], [0.858, 7.57, 25.825], [-2.458, 7.397, 27.535], [-0.572, 4.182, 27.481]]}}], "notes_on_the_results": {"notes": ["the relaxation of cell 4 stopped before it had settled, so those values aren't a fully relaxed interface's", "at electron barriers under 0.31 eV the Fermi level is inside r²SCAN's own conduction band, whose electrons may hold the barrier up", "the search could add or remove atoms at the chemical potentials given, as if from a reservoir, and the interface energy includes what that gained; had the two crystals been their only source, with pure elements left over, the same cells would give 1.25 J/m², or less if those elements reacted in turn", "the valence edge is the highest level on the k-mesh, without spin–orbit coupling, so the gap and the hole barrier may be a little over this method's converged values"]}, "run_times": ["structure search with the learned potential PET-MAD, 4 runs (161 to 206 atoms): 752 to 1,209 s each on 16 vCPUs (AMD EPYC, Intel Xeon).", "r²SCAN relaxation, 4 runs (161 to 206 atoms): 833 to 2,077 s each on 16 vCPUs (AMD EPYC, Intel Xeon).", "r²SCAN single point (164 atoms): 1,619 s on 16 vCPUs (Intel Xeon).", "r²SCAN single point, 2 runs (200 to 206 atoms): 185 to 219 s each on 60 vCPUs (AMD EPYC, Intel Xeon).", "r²SCAN single point (161 atoms): 203 s on 16 vCPUs (AMD EPYC)."]}